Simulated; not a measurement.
{"step": "Mo(C6H6)2* → Mo(C6H6)* + C6H6*", "abbreviations": {"C6H6": "benzene, C6H6"}, "face": "Mo(321)", "about": "Part of a network of reactions for the thermal atomic layer deposition of Mo on itself. The slab was cut from the crystal at rev-vdW-DF2's lattice (a = 3.149 Å), and is 8.2 Å thick, with its lowest 45% of atoms held. It has narrow (110) terraces, between close-packed steps. In rev-vdW-DF2's tests of this slab with Cl, CO and an adatom, a finer k-mesh than the energies' moved an energy of adsorption by up to 0.02 eV (0.9%), a wider cell (where the site was the same) by 0.010 eV (0.5%), and more held layers by 0.007 eV (0.4%), where the percentages are of those energies' mean size.", "method": "Plane-wave PAW DFT in our DFT code. rev-vdW-DF2 made the structures and vibrations, from starts that learned potentials proposed, and r²SCAN+rVV10, optB88-vdW and RPBE are single points on those structures. optB88-vdW is close kin to rev-vdW-DF2, so their agreement shows little, and RPBE has no dispersion, so it binds large fragments too weakly. A star marks what is adsorbed. Each fragment is alone in its cell on a clean face, where a film that grows is crowded and rough. Energies are electronic, with no zero-point energy unless they say so. The slab is Mo99, with its lowest 45 atoms held, in a cell of 1.67 nm² by 25 Å, with a dipole correction. Its k-mesh is 2×2 shifted for structures and 2×2 shifted for energies, which are extrapolated from a Gaussian smearing of 0.2 eV. Each energy had a search for lower electronic states. rev-vdW-DF2's also tested for a magnet, and the other methods have spin only where it found one. Wavenumbers are with the slab held still, so by the reduced mass the stretch of a bond to one of its atoms is too low, by up to about half where that atom is much the lighter. Reactants and products are each at their lowest found, and apart, from runs that aren't among those timed here. For a metal complex that any cycle doses, a whole silane, H2, O2, O3 and N2O, that is only among the forms in which it lands from the gas. Free molecules and solids were relaxed in rev-vdW-DF2 too, in cells and meshes of their own, and each method has one cutoff for them and the slab. Atoms count as bonded within 1.22 times the sum of their covalent radii plus 0.1 Å, and hollows of different stacking aren't told apart.", "search": "The learned potential PET-MAD began 32 scans, and refined the lowest, which it also tried at 24 other places. Another learned potential climbed from 32 copies of the lowest tops. A second search began from a low pose of Mo(C6H6)2* that DFT had relaxed. DFT tried 4 of the lowest paths, and a lower one may exist. Moves between sites and conformers are taken to be faster than the step. One calculator jumped between all these structures, which is the likely cause of any warning on its trajectory's energy.", "known_errors": ["Against 15 barriers of small molecules on Ru, Rh, Ir and NiAl, derived from measurements (three are those of functionals that match molecular beams, one of them RPBE), the mean absolute error was 0.41 eV (46% of the mean size) in rev-vdW-DF2, 0.50 (55%) in r²SCAN+rVV10, 0.35 (39%) in optB88-vdW and 0.16 (18%) in RPBE. On average rev-vdW-DF2 put the 7 from the gas 0.56 eV (77%) too low, the 5 splittings on the surface 0.29 eV (31%) too low and the 3 recombinations 0.28 eV (22%) too high. In rev-vdW-DF2, 29 differences between them of over 0.2 eV (0.87 on average) were 58% off, and 86% had the right sign. So rev-vdW-DF2 missed our pass mark (0.2 eV and 25%, with differences under 50% off and 85% right in sign). RPBE met it. Trends between faces are barely tested. No measured case had a halogen, a precursor or a large ligand, or was on Mo or a silicide.", "In all 26 whole reactions that were checked against tabulated enthalpies (of metal halides, carbonyls and RuO₄), all four methods put the way from the gaseous precursor to the film too far uphill, by a mean 1.6 to 1.9 eV a molecule (47% to 57% of the mean size). Their spread doesn't show this error, and how it's shared among the steps is unknown.", "A random 162 steps were searched again on PET-MAD alone, about three times as hard and from another seed. In rev-vdW-DF2 its top was over 0.1 eV lower (about 14% of a typical barrier) in 24, and that much higher in 11. Only 10 of the lower ones were converged saddles that lead to the products, and those were at most 0.5 eV lower.", "As a test of the program alone, VASP made r²SCAN+rVV10 single points on the same structures for 1099 steps of smaller fragments without spin. Its barriers differed from our DFT code's by a mean 0.004 eV (0.6% of their mean size), and by at most 0.03."], "outcome": "The top is a saddle that was converged on DFT's forces, with a negative curvature along its mode. DFT relaxations from its two sides gave the structures before and after it. Those could stop at 0.05 eV/Å, so either may be a shelf and no true minimum. It's the highest point of a path of several stages, not all of which DFT followed. The Mo–C distance is already 2.86 Å in the minimum before this saddle, which is past what counts as a bond. ", "reaction_energy_eV": {"rev-vdW-DF2": -0.72, "r²SCAN+rVV10": -0.81, "optB88-vdW": -0.67, "RPBE": -0.66, "range": "0.15 eV, 21% of their mean size (0.14 eV without RPBE)", "signs": "agree"}, "in_rev-vdW-DF2": {"apart": {"Mo(C6H6)2*": "Mo to 6 Mo; C to 2 Mo (×4); C to 1 Mo (×5)", "Mo(C6H6)*": "Mo to 6 Mo; C to 1 Mo (×2); C to 2 Mo (×4)", "C6H6*": "C to 2 Mo (×4); C to 1 Mo (×2)"}, "along_the_path": {"before": {"eV_against_the_top_on_the_structures_mesh": -0.59, "parting_Mo1–C22_Å": 2.86, "bonded": "Mo to 6 Mo; C to 2 Mo (×5); C to 1 Mo (×7)"}, "top": {"eV_against_the_top_on_the_structures_mesh": 0.0, "parting_Mo1–C22_Å": 3.69, "bonded": "Mo to 6 Mo; C to 2 Mo (×5); C to 1 Mo (×7)"}, "after": {"eV_against_the_top_on_the_structures_mesh": -0.11, "parting_Mo1–C22_Å": 3.68, "bonded": "Mo to 6 Mo; C to 2 Mo (×5); C to 1 Mo (×6); C to 3 Mo"}}, "at_the_top": {"bonds_to_the_slab_Å": {"Mo1–Mo(s)": [2.4, 2.54, 2.73, 2.79, 3.03, 3.1], "C2–Mo(s)": [2.4, 2.58], "C4–Mo(s)": [2.41, 2.46], "C6–Mo(s)": [2.18], "C8–Mo(s)": [2.46, 2.61], "C10–Mo(s)": [2.21], "C12–Mo(s)": [2.39, 2.51], "C14–Mo(s)": [2.58], "C16–Mo(s)": [2.34], "C18–Mo(s)": [2.25], "C20–Mo(s)": [2.36], "C22–Mo(s)": [2.52], "C24–Mo(s)": [2.34, 2.66]}, "own_bonds_Å": {"C2–C4": 1.48, "Mo1–C6": 2.52, "C4–C6": 1.48, "Mo1–H7": 2.16, "C6–C8": 1.48, "C8–C10": 1.44, "C2–C12": 1.48, "C10–C12": 1.44, "C14–C16": 1.42, "C16–C18": 1.45, "C18–C20": 1.44, "C20–C22": 1.4, "C14–C24": 1.43, "C22–C24": 1.44}, "bader_charge_e": -1.99, "bader_charges_e": {"Mo1": 0.03, "C2": -0.24, "C4": -0.23, "C6": -0.27, "C8": -0.23, "C10": -0.18, "C12": -0.25, "C14": -0.14, "C16": -0.19, "C18": -0.23, "C20": -0.11, "C22": -0.1, "C24": -0.22}, "work_function_eV": {"clean": 4.46, "with_it": 3.76}, "d_band_centre_of_the_bonded_atoms_when_clean_eV": -0.18, "largest_move_of_a_slab_atom_Å": 0.24, "structure_Å": "Mo1 0.00 0.00 0.68; C2 -4.79 0.05 1.67; H3 -5.31 -0.73 2.24; C4 -3.39 -0.33 1.36; H5 -3.15 -1.38 1.55; C6 -2.27 0.61 1.59; H7 -1.45 0.23 2.27; C8 -2.65 2.02 1.79; H9 -1.82 2.69 2.12; C10 -3.97 2.37 2.23; H11 -4.13 3.33 2.74; C12 -5.06 1.46 2.05; H13 -5.94 1.71 2.64; C14 4.42 -2.30 1.85; H15 4.41 -3.40 1.78; C16 5.67 -1.61 1.84; H17 6.60 -2.19 1.76; C18 5.72 -0.20 2.19; H19 6.65 0.21 2.57; C20 4.49 0.50 2.47; H21 4.52 1.56 2.71; C22 3.27 -0.17 2.39; H23 2.34 0.37 2.58; C24 3.21 -1.59 2.12; H25 2.30 -2.16 2.40; Mo(s) 2.11 0.51 -1.43; Mo(s) -0.35 -0.85 -1.54; Mo(s) -2.37 0.75 -0.59; Mo(s) 0.09 2.13 -0.71; Mo(s) -0.17 -3.03 0.02; Mo(s) 2.09 -1.64 0.07; Mo(s) -4.69 -0.49 -0.67; Mo(s) -6.62 1.02 0.13; Mo(s) -4.32 2.55 0.06; Mo(s) -1.86 3.78 0.03; Mo(s) 4.58 -0.29 0.24"}}, "notes": ["Whatever has over nine atoms other than H is in a wider cell than the rest. Each energy is taken against its own cell's clean slab."], "doubts": ["Some of these results are doubtful; see the notes after them."], "notes_on_the_results": {"doubts": ["Mo(C6H6)2* has a ring that lies on the slab, and holds its Mo by only one carbon, so it's well on the way to splitting.", "Mo(C6H6)* has a ring that lies on the slab, and holds its Mo by only one carbon, so it's well on the way to splitting."]}, "run_times": ["a search for a fragment's poses with the learned potential PET-MAD (124 atoms): 1,890 s on 16 vCPUs (AMD EPYC).", "a search for a step's saddles with the learned potential PET-MAD, 3 runs (124 atoms): 2,208 to 4,600 s each on 16 vCPUs (AMD EPYC, Intel Xeon).", "rev-vdW-DF2 search for a saddle and its ends in our DFT code, with the learned potential PET-MAD choosing the steps, 5 runs (124 atoms): 463 to 8,926 s each on 16 vCPUs (AMD EPYC, Intel Xeon).", "rev-vdW-DF2 relaxation of a slab in our DFT code (99 atoms): 82 s on 16 vCPUs (AMD EPYC).", "rev-vdW-DF2 single point on a slab in our DFT code, with a search for lower electronic states, 3 runs (99 to 124 atoms): 57 to 1,071 s each on 16 vCPUs (AMD EPYC, Intel Xeon).", "r²SCAN+rVV10 single point on a slab in our DFT code, with a search for lower electronic states, 2 runs (99 to 124 atoms): 197 to 568 s each on 16 vCPUs (AMD EPYC, Intel Xeon).", "optB88-vdW single point on a slab in our DFT code, with a search for lower electronic states, 2 runs (99 to 124 atoms): 90 to 384 s each on 16 vCPUs (AMD EPYC, Intel Xeon).", "RPBE single point on a slab in our DFT code, with a search for lower electronic states, 2 runs (99 to 124 atoms): 51 to 85 s each on 16 vCPUs (AMD EPYC, Intel Xeon).", "searches for saddles and their ends with a learned potential, and not DFT (124 atoms): 33 s on one shared H100.", "rev-vdW-DF2 force constants of an adsorbate by finite differences in our DFT code, 5 runs (124 atoms): 960 to 1,579 s each on 16 vCPUs (AMD EPYC, Intel Xeon)."]}